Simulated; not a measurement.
{"formula": "Cr3GeN", "space_group": "P-42_1m", "property": "plasma frequency and Fermi velocity", "method": {"name": "r²SCAN", "program": "The DFT code and BoltzTraP2 26.3.1", "known_error": "In our tests on 28 metals, its plasma frequencies missed the measured ones by 13% in the median and were mostly too high, most of all in the magnets Fe and FeSn, at 1.7 and 2.6 times the measured."}, "notes": ["BoltzTraP2 interpolated the bands from 220 irreducible k-points. The sums over the Fermi surface are at 300 K, without spin–orbit coupling. The plasma frequency is Drude's, unscreened. All electrons are taken to have one mean free path λ, which isn't calculated. Correlations that make electrons heavier are left out.", "These are the figures of the magnetic order that is given, and can change much with that order.", "The remaining notes are on the crystal's structure and ground state.", "A real form can lie above another if it is made at high pressure or temperature. DFT can also misrank two forms, as r²SCAN puts rutile above anatase, and hcp Co above bcc.", "r²SCAN can give a metal moments that are too large, or that the real one lacks, and can choose the wrong order.", "r²SCAN's large moments on Cr made several metals' volumes over 5% too large in our tests.", "r²SCAN puts the magnetic metals Cr, Fe and Co too low in energy beside many of their compounds, so this crystal's energy above the hull may be too high."], "caution": "The crystal's structure or ground state is in some doubt; see the notes after the results.", "structure": {"cell": {"a": 5.583, "c": 4.032}, "sites": [["Cr", "2a", 0, 0, 0], ["Cr", "4e", 0.2135, 0.7135, 0.4344], ["Ge", "2c", 0, 0.5, 0.9505], ["N", "2b", 0, 0, 0.5]], "relaxed_in": "r²SCAN", "starting_structure": "a measured one from the Crystallography Open Database"}, "values": {"plasma_frequency_eV": 2.05, "rms_fermi_velocity_1e5_m_per_s": 2.07, "resistivity_times_mean_free_path_1e-16_ohm_m2": 26.4, "lowest_plasma_frequency_eV": 1.48, "highest_plasma_frequency_eV": 2.29, "resistivity_times_mean_free_path_along_best_axis_1e-16_ohm_m2": 22.1, "resistivity_times_mean_free_path_along_worst_axis_1e-16_ohm_m2": 43.4}, "ground_state": {"method": "r²SCAN", "program": "dft", "energy_above_hull_meV_per_atom": 33, "magnetic_order": "antiferromagnetic"}, "notes_on_the_results": {"notes": ["The plasma frequency is 2.29 eV in the ab plane and 1.48 along c, with a root mean square of 2.05.", "The resistivity times λ is 22.1 × 10⁻¹⁶ Ω m² in the ab plane and 43.4 along c, with a harmonic mean of 26.4.", "The remaining notes are on the crystal's structure and ground state.", "Its volume ends 8% larger than in the measured structure from which it began, which is beyond the usual error.", "Another structure of this formula, one built by analogy with a form of V₃GeN, in space group Cmcm, lies 17 meV per atom below the crystal."]}, "run_times": {"this_property": ["r²SCAN single point with band energies, 5 runs (20 atoms, 384 k-points, spin-polarised): from 60 s (bands at 40 k-points) to 4.0 min (bands at 320 k-points) on 16 vCPUs (AMD EPYC), summing to 13 min.", "BoltzTraP2, band interpolation and Boltzmann transport, 3 runs (20 atoms, 22 bands): from 2 s (40 irreducible k-points) to 3 s (220 irreducible k-points) on 4 vCPUs (AMD EPYC), summing to 8 s.", "Together these used 3.6 vCPU-hours."]}}